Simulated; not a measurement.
{"step": "AlI3* → AlI2* + I*", "face": "Al₃Sc(111)", "about": "Part of a network of reactions for the thermal atomic layer deposition of Al3Sc on itself. The slab was cut from the crystal at rev-vdW-DF2's lattice (a = 4.094 Å), and is 7.3 Å thick, with its lowest 50% of atoms held and Al and Sc outermost. In rev-vdW-DF2 it had the lowest surface energy of 9 endings of 5 low-index faces that aren't polar, each in its smallest cell, at chemical potentials midway between those of the film's equilibria with its two neighbouring solids. In rev-vdW-DF2's tests of this slab with Cl, CO and an adatom, a finer k-mesh than the energies' moved an energy of adsorption by up to 0.03 eV (2.3%), a wider cell (where the site was the same) by 0.04 eV (2.8%), and more held layers by 0.11 eV (7.6%), where the percentages are of those energies' mean size.", "method": "Plane-wave PAW DFT in our DFT code. rev-vdW-DF2 made the structures and vibrations, from starts that learned potentials proposed, and r²SCAN+rVV10, optB88-vdW and RPBE are single points on those structures. optB88-vdW is close kin to rev-vdW-DF2, so their agreement shows little, and RPBE has no dispersion, so it binds large fragments too weakly. A star marks what is adsorbed. Each fragment is alone in its cell on a clean face, where a film that grows is crowded and rough. Energies are electronic, with no zero-point energy unless they say so. The slab is Al48Sc16, with its lowest 32 atoms held, in a cell of 1.16 nm² by 22.5 Å, with a dipole correction. Its k-mesh is 2×2 shifted for structures and 3×3 shifted for energies, which are extrapolated from a Gaussian smearing of 0.2 eV. Each energy had a search for lower electronic states. rev-vdW-DF2's also tested for a magnet, and the other methods have spin only where it found one. Wavenumbers are with the slab held still, so by the reduced mass the stretch of a bond to one of its atoms is too low, by up to about half where that atom is much the lighter. Reactants and products are each at their lowest found, and apart, from runs that aren't among those timed here. For a metal complex that any cycle doses, a whole silane, H2, O2, O3 and N2O, that is only among the forms in which it lands from the gas. Free molecules and solids were relaxed in rev-vdW-DF2 too, in cells and meshes of their own, and each method has one cutoff for them and the slab. Atoms count as bonded within 1.22 times the sum of their covalent radii plus 0.1 Å, and hollows of different stacking aren't told apart.", "search": "The learned potential PET-MAD began 18 scans and 40 guesses with the bonds half made, and refined the lowest, which it also tried at 24 other places. Another learned potential climbed from 32 copies of the lowest tops. DFT tried 4 of the lowest paths, and a lower one may exist. Moves between sites and conformers are taken to be faster than the step. One calculator jumped between all these structures, which is the likely cause of any warning on its trajectory's energy.", "known_errors": ["Against 15 barriers of small molecules on Ru, Rh, Ir and NiAl, derived from measurements (three are those of functionals that match molecular beams, one of them RPBE), the mean absolute error was 0.41 eV (46% of the mean size) in rev-vdW-DF2, 0.50 (55%) in r²SCAN+rVV10, 0.35 (39%) in optB88-vdW and 0.16 (18%) in RPBE. On average rev-vdW-DF2 put the 7 from the gas 0.56 eV (77%) too low, the 5 splittings on the surface 0.29 eV (31%) too low and the 3 recombinations 0.28 eV (22%) too high. In rev-vdW-DF2, 29 differences between them of over 0.2 eV (0.87 on average) were 58% off, and 86% had the right sign. So rev-vdW-DF2 missed our pass mark (0.2 eV and 25%, with differences under 50% off and 85% right in sign). RPBE met it. Trends between faces are barely tested. No measured case had a halogen, a precursor or a large ligand, or was on Mo or a silicide.", "In all 26 whole reactions that were checked against tabulated enthalpies (of metal halides, carbonyls and RuO₄), all four methods put the way from the gaseous precursor to the film too far uphill, by a mean 1.6 to 1.9 eV a molecule (47% to 57% of the mean size). Their spread doesn't show this error, and how it's shared among the steps is unknown.", "A random 162 steps were searched again on PET-MAD alone, about three times as hard and from another seed. In rev-vdW-DF2 its top was over 0.1 eV lower (about 14% of a typical barrier) in 24, and that much higher in 11. Only 10 of the lower ones were converged saddles that lead to the products, and those were at most 0.5 eV lower.", "As a test of the program alone, VASP made r²SCAN+rVV10 single points on the same structures for 1099 steps of smaller fragments without spin. Its barriers differed from our DFT code's by a mean 0.004 eV (0.6% of their mean size), and by at most 0.03."], "outcome": "The top is a saddle that was converged on DFT's forces, with a negative curvature along its mode. DFT relaxations from its two sides gave the structures before and after it. Those could stop at 0.05 eV/Å, so either may be a shelf and no true minimum.", "top_above_the_reactants_eV": {"rev-vdW-DF2": 0.19, "r²SCAN+rVV10": 0.18, "optB88-vdW": 0.2, "RPBE": 0.14, "range": "0.06 eV, 34% of their mean size (0.02 eV without RPBE)"}, "top_above_the_free_molecule_eV": {"rev-vdW-DF2": -2.34, "r²SCAN+rVV10": -2.35, "optB88-vdW": -2.35, "RPBE": -1.13, "range": "1.22 eV, 60% of their mean size (0.01 eV without RPBE)", "signs": "agree"}, "reaction_energy_eV": {"rev-vdW-DF2": -0.07, "r²SCAN+rVV10": -0.09, "optB88-vdW": -0.05, "RPBE": -0.08, "range": "0.04 eV, of values near zero (0.04 eV without RPBE)", "signs": "agree"}, "rates": {"about": "By transition-state theory, at kT/h over the highest in free energy of the top and the two sides, with no tunnelling, diffusion or count of equivalent paths. Where two fragments meet, a constant is per site, and is to be multiplied by both coverages. The adsorbate's atoms vibrate harmonically on a rigid slab, with imaginary modes and those under 50 cm⁻¹ raised to that, which understates the entropy of what is loosely bound.", "°C": [200, 300, 400], "forward": {"rev-vdW-DF2_zero_point_change_to_the_top_eV": 0.0, "rev-vdW-DF2_prefactor_over_the_top_at_300_°C_per_s": "2.1e+12", "log10_rate_constant_per_s": {"rev-vdW-DF2": [10.4, 10.7, 11.0], "r²SCAN+rVV10": [10.4, 10.7, 11.0], "optB88-vdW": [10.3, 10.6, 10.9], "RPBE": [10.9, 11.1, 11.3], "range": [0.6, 0.5, 0.4], "range_without_RPBE": [0.1, 0.1, 0.1]}}, "backward": {"rev-vdW-DF2_zero_point_change_to_the_top_eV": 0.0, "rev-vdW-DF2_prefactor_over_the_top_at_300_°C_per_s": "2.1e+12", "log10_rate_constant_per_s": {"rev-vdW-DF2": [9.6, 10.1, 10.4], "r²SCAN+rVV10": [9.4, 9.9, 10.3], "optB88-vdW": [9.7, 10.2, 10.5], "RPBE": [10.0, 10.4, 10.7], "range": [0.6, 0.5, 0.4], "range_without_RPBE": [0.3, 0.3, 0.2]}}, "from_the_gas": {"about": "Of an ideal gas that is trapped at every collision, and then either leaves or takes this step, on 15 sites a nm².", "collisions_per_site_and_s_at_10_Pa": [4000.0, 3600.0, 3400.0], "log10_chance_per_collision": {"rev-vdW-DF2": [0.0, 0.0, 0.0], "r²SCAN+rVV10": [0.0, 0.0, 0.0], "optB88-vdW": [0.0, 0.0, 0.0], "RPBE": [0.0, 0.0, 0.0], "range": [0.0, 0.0, 0.0], "range_without_RPBE": [0.0, 0.0, 0.0]}}}, "in_rev-vdW-DF2": {"apart": {"AlI3*": "Al to 2 Al and 1 Sc; I to 1 Sc (×3)", "AlI2*": "Al to 2 Al and 1 Sc; I to 1 Sc (×2)", "I*": "I to 2 Al and 1 Sc"}, "along_the_path": {"before": {"eV_against_the_top_on_the_structures_mesh": -0.08, "parting_Al1–I4_Å": 2.72, "bonded": "Al to 2 Al and 1 Sc; I to 1 Sc (×3)"}, "top": {"eV_against_the_top_on_the_structures_mesh": 0.0, "parting_Al1–I4_Å": 3.14, "bonded": "Al to 2 Al and 1 Sc; I to 1 Sc; I to 1 Al and 1 Sc"}, "after": {"eV_against_the_top_on_the_structures_mesh": -0.08, "parting_Al1–I4_Å": 4.03, "bonded": "Al to 2 Al and 1 Sc; I to 1 Sc; I to 1 Al and 1 Sc"}}, "at_the_top": {"bonds_to_the_slab_Å": {"Al1–Al(s)": [2.63, 2.73], "Al1–Sc(s)": [3.01], "I2–Sc(s)": [3.11], "I4–Sc(s)": [2.97], "I4–Al(s)": [3.09]}, "own_bonds_Å": {"Al1–I2": 2.62, "Al1–I3": 2.55, "Al1–I4": 3.14}, "bader_charge_e": -0.98, "bader_charges_e": {"Al1": 1.0, "I2": -0.69, "I3": -0.69, "I4": -0.6}, "work_function_eV": {"clean": 4.43, "with_it": 4.75}, "d_band_centre_of_the_bonded_atoms_when_clean_eV": 1.95, "largest_move_of_a_slab_atom_Å": 0.26, "wavenumbers_cm-1": "25i 20 29 36 43 50 60 63 93 125 271 341", "structure_Å": "Al1 0.00 0.00 2.03; I2 0.13 -2.40 3.06; I3 -1.21 1.68 3.51; I4 2.85 1.24 2.47; Sc(s) -0.14 -2.19 -0.03; Al(s) 1.26 0.29 -0.26; Al(s) -1.68 0.29 -0.11; Sc(s) 2.74 2.76 -0.08; Al(s) 4.28 0.24 -0.07"}}, "run_times": ["a search for a fragment's poses with the learned potential PET-MAD (68 atoms): 763 s on 16 vCPUs (AMD EPYC).", "a search for a step's saddles with the learned potential PET-MAD (68 atoms): 686 s on 16 vCPUs (AMD EPYC).", "rev-vdW-DF2 search for a saddle and its ends in our DFT code, with the learned potential PET-MAD choosing the steps, 2 runs (68 atoms): 274 to 456 s each on 16 vCPUs (AMD EPYC).", "rev-vdW-DF2 relaxation of a slab in our DFT code (64 atoms): 17 s on 16 vCPUs (AMD EPYC).", "rev-vdW-DF2 single point on a slab in our DFT code, with a search for lower electronic states, 3 runs (64 to 68 atoms): 12 to 198 s each on 16 vCPUs (AMD EPYC).", "r²SCAN+rVV10 single point on a slab in our DFT code, with a search for lower electronic states, 2 runs (64 to 68 atoms): 69 to 91 s each on 16 vCPUs (AMD EPYC).", "optB88-vdW single point on a slab in our DFT code, with a search for lower electronic states, 2 runs (64 to 68 atoms): 21 to 29 s each on 16 vCPUs (AMD EPYC).", "RPBE single point on a slab in our DFT code, with a search for lower electronic states, 2 runs (64 to 68 atoms): 24 to 25 s each on 16 vCPUs (AMD EPYC).", "searches for saddles and their ends with a learned potential, and not DFT (68 atoms): 14 s on one shared H100.", "rev-vdW-DF2 force constants of an adsorbate by finite differences in our DFT code (68 atoms): 198 s on 16 vCPUs (AMD EPYC)."]}